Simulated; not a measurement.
{"formula": "Sr2TiO4", "space_group": "I4/mmm", "property": "the gap and the moments in a hybrid functional", "method": {"name": "a hybrid functional, starting from the crystal as relaxed in r²SCAN", "program": "dft", "settings": {"hybrid": "PBE0"}, "run_in": "PBE0", "as_run": ["The DFT code calculated the crystal as relaxed in r²SCAN, with no atom moved, in PBE0, which has 25% exact exchange at every range, with the rest of exchange and correlation from PBE."], "in_general": "Bands and any moments are made self-consistent in the hybrid from the ground state's magnetic order, with atoms held and without spin–orbit coupling. The less a crystal screens, the more exact exchange it needs. In our tests against 125 nonmagnetic solids' measured gaps, HSE06 was mostly nearer where PBE0 gave under 5 eV, which averaged 0.5 too wide. PBE0 was nearer above. Beyond 6.5 eV both fell short. The DFT code gives the levels and the moments, and our own scripts find the band edges among them."}, "notes": ["The DFT code calculated the crystal as relaxed in r²SCAN, with no atom moved, in PBE0, which has 25% exact exchange at every range, with the rest of exchange and correlation from PBE."], "values": {"band_gap_by_PBE0_in_eV": 4.27}, "structure": {"cell": {"a": 3.889, "c": 12.586}, "sites": [["Sr", "4e", 0, 0, 0.3547], ["Ti", "2a", 0, 0, 0], ["O", "4c", 0, 0.5, 0], ["O", "4e", 0, 0, 0.1578]], "relaxed_in": "r²SCAN", "starting_structure": "a measured one from the Crystallography Open Database"}, "notes_on_the_results": {"notes": ["Band gap (PBE0): 4.27 eV, indirect, from the zone-boundary point k = (0.5, 0.5, 0) to Γ. The least direct gap is 4.44 eV, at Γ. r²SCAN's own gap is 2.43 eV, and its least direct gap is 2.59 eV. Here k is in the reciprocal axes of the conventional cell."]}, "run_times": {"this_calculation": ["PBE0 single point with band energies (7 atoms, 147 k-points, bands at 7 k-points): 53 s on 16 vCPUs (Intel Xeon)."]}}